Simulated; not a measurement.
{"material": "amorphous SiO₂/largely crystalline HfO₂ with an oxide layer of 75% Ba and 25% Ge", "family": "dipole layers between amorphous silica and largely crystalline hafnia", "design": {"dopant": "Ba", "codopant": "Ge", "share": 25}, "added_cations_1e14_per_cm2": {"Ba": 5.44, "Ge": 1.81}, "method": "Learned potentials made this structure. NEP89 quenched the two films, and PET-MAD relaxed them, and then, with every mass set to 25 u, melted the middle of the stack at 5000 K, held it at 3200 K for 4.5 ps, cooled it to 1400 K in 9 ps and then to 100 K, and relaxed it. r²SCAN at 500 eV (PAW, Γ point, dipole correction) then relaxed it for up to 12 steps, towards 0.12 eV/Å. Atoms tagged 0 stayed where the potentials put them, and those tagged 2 moved as one body. The undoped stacks' and crystalline oxides' values were calculated beforehand in the DFT code, with the same PAW files. A threshold shift is the vacuum step of a blank, which is the same stack with a layer of HfO₂, less this stack's.", "check_against_measurements": "This method missed its check: for six elements, differences between mean shifts were 0.32 V off, where 0.25 was allowed and predicting no change gives 0.44. That supports a large change's direction, and not its size. The other quantities are unchecked. No measured shift was compared for Ba. No measured shift was compared for Ge.", "limits": "There is no silicon channel, gate metal or fixed charge, and the layer was put at the interface by hand. The potentials have no explicit long-range electrostatics. PET-MAD's energies favour large dipoles more than r²SCAN's do, so it probably exaggerates differences between layers. The slab's free faces can set its gap. The melt's height is fixed by an assumed volume for each oxide, which the added thickness mostly repeats.", "note": "This is one small glass. Its step scatters from glass to glass by 0.6 to 1.2 V, depending on the layer, so only the mean of many is a prediction. A state's shares are as the DFT code divides it among the atoms, and another division would give other shares.", "zero_of_the_shifts": "The blank only adds HfO₂ to HfO₂, which should shift nothing, yet its vacuum step lies 0.26 ± 0.05 V from that of the stack with no layer, for an unknown cause. So the zero of these shifts is unsure by about that much, and those from the blank were mostly more negative than the measured ones.", "threshold_shift_of_all_cells_V": {"mean": -1.152, "standard_error": 0.093, "cells": 126, "mean_from_the_stack_with_no_layer": -0.889}, "r2SCAN": {"vacuum_step_hafnia_less_silica_eV": -1.456, "slab_gap_eV": 3.645, "highest_filled_state_shares": {"Si": 0.04, "O": 0.95, "Hf": 0.0, "Ba": 0.01, "Ge": 0.0}, "lowest_empty_state_shares": {"Si": 0.0, "O": 0.41, "Hf": 0.59, "Ba": 0.0, "Ge": 0.0}, "threshold_shift_V": -0.627, "largest_force_left_eV_per_angstrom": 0.112, "dopants": {"Ba": {"effective_coordination_number": 5.07, "oxygen_bond_angstrom": 2.687, "share_of_its_oxygens_on_Si": 0.62, "share_of_its_oxygens_on_Hf": 0.38}, "Ge": {"effective_coordination_number": 3.95, "oxygen_bond_angstrom": 1.755, "share_of_its_oxygens_on_Si": 0.29, "share_of_its_oxygens_on_Hf": 0.29}}, "Si_O_Si_bridges": 42, "oxygens_on_one_Si": 12, "O_O_bonds": 0}, "structure_from_the_learned_potentials": {"cell_angstrom": [10.5, 10.5, 29.0], "elements": "Si Si Si O O Si O Si O O O O O Si O Si O Si O O O Si O O Si O O O O O Si Si Si O Si Si O Si O O O O Si O Si O O O O O Si Si O O O Si Si O O O Si O O Si O O O O O O O O Hf O O O Hf O O O O O O O O O O O Hf Hf O O O O Hf O Hf Hf Hf Hf Hf O O O O Hf O Hf O Hf Hf O O O O Hf O O Hf O Hf Hf Hf O O Hf Hf O Hf Hf O O O O Hf O O O O O O O O O O Ba Ba O Ba Ge O O O Ba Ba O Ge O Ba O O O", "tags": "100000100111101010100010000011111100110000011010001111111110111101101000122212212212222111111221112121211212122211211122211221112212212111221221111111111111111111", "positions_angstrom": [[3.315, 5.129, 11.111], [4.351, 6.326, 8.591], [2.448, 8.462, 7.742], [2.838, 4.144, 5.902], [7.627, 9.33, 5.044], [5.653, 1.527, 7.491], [5.188, 0.744, 8.842], [7.677, 0.293, 5.738], [6.146, 0.677, 6.172], [0.061, 5.562, 12.808], [7.909, 9.027, 13.883], [2.01, 4.983, 10.116], [4.369, 8.346, 12.918], [7.079, 5.138, 5.844], [8.869, 9.983, 11.568], [1.261, 4.443, 6.151], [1.338, 2.486, 9.824], [0.442, 7.311, 6.092], [4.547, 8.985, 10.268], [1.574, 8.473, 6.358], [0.241, 3.421, 5.35], [9.214, 2.897, 5.667], [6.353, 4.813, 10.347], [8.537, 1.519, 5.008], [8.112, 7.9, 5.674], [5.745, 7.101, 8.432], [7.882, 7.853, 7.295], [10.353, 6.924, 7.543], [10.075, 4.352, 10.221], [0.666, 0.112, 10.62], [10.494, 7.691, 9.047], [9.633, 10.298, 10.211], [7.118, 6.057, 10.885], [10.462, 6.887, 10.488], [7.291, 6.694, 8.284], [4.309, 4.074, 6.58], [6.304, 7.255, 11.633], [7.702, 10.037, 12.681], [3.362, 9.729, 8.09], [4.557, 2.524, 6.892], [8.149, 4.062, 5.282], [8.451, 0.153, 7.156], [8.473, 1.536, 8.024], [9.576, 9.024, 9.222], [4.038, 10.265, 9.448], [7.405, 5.312, 7.436], [1.496, 8.3, 9.036], [3.285, 7.091, 7.656], [7.002, 2.208, 8.094], [9.685, 7.836, 5.24], [5.301, 8.568, 11.663], [9.886, 5.575, 11.303], [8.01, 6.779, 9.681], [2.966, 5.772, 12.542], [0.298, 10.175, 13.948], [1.471, 0.72, 13.961], [1.727, 1.308, 10.876], [8.973, 1.124, 9.505], [1.726, 1.578, 12.515], [4.376, 4.826, 8.015], [9.881, 5.609, 14.365], [4.059, 6.272, 10.177], [3.906, 3.666, 11.428], [0.972, 4.026, 9.393], [0.984, 4.418, 7.771], [3.178, 0.703, 10.45], [6.307, 9.853, 11.835], [9.368, 2.627, 7.264], [2.873, 10.349, 14.208], [7.318, 6.586, 5.11], [1.026, 5.926, 5.514], [5.529, 4.662, 5.654], [1.804, 1.596, 17.195], [3.828, 6.482, 22.17], [6.315, 1.236, 23.929], [3.828, 9.981, 22.172], [6.66, 3.111, 19.973], [6.357, 6.482, 21.972], [1.11, 6.478, 21.993], [5.109, 4.662, 20.336], [6.314, 4.733, 23.926], [3.516, 1.228, 23.99], [5.057, 1.512, 20.384], [8.755, 8.23, 23.992], [1.07, 4.728, 23.949], [6.315, 8.238, 23.922], [9.084, 2.975, 22.178], [5.745, 10.055, 18.421], [7.219, 9.895, 19.819], [3.933, 8.775, 18.627], [5.226, 8.282, 20.246], [10.349, 4.74, 20.346], [2.663, 4.728, 16.795], [6.357, 9.989, 21.968], [2.367, 6.479, 23.573], [5.648, 5.787, 17.839], [1.792, 6.714, 20.009], [1.142, 3.202, 19.85], [10.202, 1.227, 22.472], [0.442, 9.908, 19.556], [7.608, 9.98, 23.557], [3.052, 0.125, 18.587], [1.112, 9.98, 21.992], [9.012, 9.788, 19.005], [2.932, 2.633, 18.677], [2.366, 2.978, 23.572], [3.95, 8.83, 16.53], [10.199, 4.727, 22.475], [7.577, 1.372, 19.804], [7.608, 6.48, 23.56], [2.366, 9.979, 23.573], [9.084, 9.978, 22.176], [10.37, 7.938, 20.353], [0.734, 6.464, 18.394], [6.359, 2.978, 21.97], [3.907, 4.666, 18.384], [5.555, 3.141, 18.211], [0.319, 1.299, 20.272], [7.607, 2.976, 23.559], [3.515, 8.229, 23.989], [4.946, 4.732, 22.453], [6.067, 6.414, 19.689], [9.236, 6.238, 19.336], [1.112, 2.973, 21.99], [3.83, 2.98, 22.174], [0.612, 5.127, 16.787], [4.641, 1.32, 18.496], [3.605, 6.716, 18.922], [4.945, 8.233, 22.451], [4.947, 1.231, 22.453], [3.801, 1.29, 16.427], [1.071, 8.23, 23.95], [8.754, 4.726, 23.99], [8.335, 5.974, 14.551], [10.2, 8.229, 22.475], [7.655, 4.899, 19.764], [2.457, 4.744, 19.923], [0.566, 3.154, 17.859], [1.071, 1.231, 23.95], [8.757, 1.226, 23.991], [0.684, 0.051, 17.627], [9.085, 6.479, 22.18], [3.514, 4.731, 23.988], [2.2, 8.662, 19.7], [1.425, 1.791, 15.201], [6.097, 2.549, 11.145], [3.202, 3.701, 14.023], [7.598, 1.516, 16.015], [6.176, 7.394, 14.575], [6.553, 1.41, 14.652], [5.646, 10.357, 14.876], [5.643, 2.821, 14.251], [10.183, 4.209, 15.188], [9.185, 9.971, 15.992], [7.492, 4.102, 16.313], [9.184, 5.502, 17.534], [4.035, 10.271, 15.526], [7.562, 1.096, 13.198], [1.793, 7.936, 13.017], [7.691, 7.593, 19.468], [0.467, 6.541, 15.223], [8.359, 5.603, 11.815]]}, "structure_after_r2SCAN": {"cell_angstrom": [10.5, 10.5, 29.0], "elements": "Si Si Si O O Si O Si O O O O O Si O Si O Si O O O Si O O Si O O O O O Si Si Si O Si Si O Si O O O O Si O Si O O O O O Si Si O O O Si Si O O O Si O O Si O O O O O O O O Hf O O O Hf O O O O O O O O O O O Hf Hf O O O O Hf O Hf Hf Hf Hf Hf O O O O Hf O Hf O Hf Hf O O O O Hf O O Hf O Hf Hf Hf O O Hf Hf O Hf Hf O O O O Hf O O O O O O O O O O Ba Ba O Ba Ge O O O Ba Ba O Ge O Ba O O O", "tags": "100000100111101010100010000011111100110000011010001111111110111101101000122212212212222111111221112121211212122211211122211221112212212111221221111111111111111111", "positions_angstrom": [[3.323, 5.172, 11.097], [4.351, 6.326, 8.591], [2.448, 8.462, 7.742], [2.838, 4.144, 5.902], [7.627, 9.33, 5.044], [5.653, 1.527, 7.491], [5.219, 0.722, 8.827], [7.677, 0.293, 5.738], [6.146, 0.677, 6.172], [0.169, 5.751, 12.61], [8.047, 9.192, 13.859], [1.984, 4.983, 10.16], [4.507, 8.508, 12.991], [7.079, 5.138, 5.844], [9.025, 9.818, 11.487], [1.261, 4.443, 6.151], [1.374, 2.496, 9.624], [0.442, 7.311, 6.092], [4.567, 9.023, 10.324], [1.574, 8.473, 6.358], [0.241, 3.421, 5.35], [9.214, 2.897, 5.667], [6.336, 4.912, 10.258], [8.537, 1.519, 5.008], [8.112, 7.9, 5.674], [5.745, 7.101, 8.432], [7.882, 7.853, 7.295], [10.353, 6.924, 7.543], [10.071, 4.351, 10.153], [0.724, 0.148, 10.501], [10.496, 7.734, 8.984], [9.692, 10.302, 10.13], [7.128, 6.101, 10.881], [10.419, 6.923, 10.382], [7.291, 6.694, 8.284], [4.309, 4.074, 6.58], [6.325, 7.273, 11.674], [7.86, 10.087, 12.57], [3.362, 9.729, 8.09], [4.557, 2.524, 6.892], [8.149, 4.062, 5.282], [8.451, 0.153, 7.156], [8.473, 1.536, 8.024], [9.623, 9.094, 9.068], [4.063, 10.262, 9.441], [7.405, 5.312, 7.436], [1.514, 8.301, 9.042], [3.285, 7.091, 7.656], [7.002, 2.208, 8.094], [9.685, 7.836, 5.24], [5.404, 8.641, 11.694], [9.889, 5.609, 11.19], [7.997, 6.856, 9.682], [3.029, 5.851, 12.518], [0.62, 10.325, 13.827], [1.65, 1.011, 13.741], [1.749, 1.38, 10.726], [8.96, 1.137, 9.514], [1.681, 1.836, 12.292], [4.376, 4.826, 8.015], [10.078, 5.947, 14.145], [4.011, 6.332, 10.157], [3.978, 3.732, 11.368], [0.982, 4.048, 9.362], [0.984, 4.418, 7.771], [3.205, 0.739, 10.401], [6.457, 9.889, 11.744], [9.368, 2.627, 7.264], [3.194, 10.889, 13.822], [7.318, 6.586, 5.11], [1.026, 5.926, 5.514], [5.529, 4.662, 5.654], [2.07, 2.084, 16.904], [4.238, 7.167, 21.776], [6.726, 1.921, 23.535], [4.238, 10.666, 21.778], [7.003, 3.802, 19.573], [6.768, 7.167, 21.579], [1.521, 7.163, 21.6], [5.478, 5.331, 19.936], [6.725, 5.418, 23.533], [3.926, 1.913, 23.596], [5.431, 2.162, 19.989], [9.165, 8.915, 23.599], [1.48, 5.414, 23.556], [6.726, 8.923, 23.529], [9.495, 3.66, 21.784], [6.031, 10.719, 18.001], [7.507, 10.607, 19.422], [4.246, 9.451, 18.315], [5.65, 8.982, 19.868], [10.774, 5.437, 19.955], [3.048, 5.388, 16.408], [6.767, 10.674, 21.575], [2.777, 7.164, 23.179], [6.003, 6.444, 17.413], [2.135, 7.343, 19.599], [1.54, 3.856, 19.466], [10.613, 1.912, 22.079], [0.782, 10.539, 19.261], [8.018, 10.665, 23.163], [3.347, 0.802, 18.291], [1.522, 10.665, 21.598], [9.335, 10.456, 18.768], [3.288, 3.291, 18.284], [2.777, 3.662, 23.179], [4.115, 9.383, 16.265], [10.61, 5.412, 22.081], [7.896, 2.076, 19.312], [8.018, 7.165, 23.166], [2.777, 10.664, 23.18], [9.495, 10.663, 21.782], [10.718, 8.568, 19.97], [1.083, 7.176, 17.96], [6.77, 3.663, 21.576], [4.275, 5.32, 17.99], [5.891, 3.792, 17.801], [0.688, 1.975, 19.891], [8.018, 3.661, 23.165], [3.925, 8.914, 23.595], [5.356, 5.416, 22.06], [6.422, 7.094, 19.263], [9.583, 6.88, 18.944], [1.522, 3.658, 21.597], [4.241, 3.665, 21.78], [0.982, 5.713, 16.464], [4.956, 1.986, 18.103], [4.007, 7.381, 18.584], [5.356, 8.918, 22.057], [5.358, 1.916, 22.059], [4.053, 1.815, 16.056], [1.481, 8.916, 23.556], [9.164, 5.411, 23.597], [8.529, 6.223, 14.386], [10.611, 8.914, 22.081], [8.012, 5.57, 19.423], [2.838, 5.406, 19.519], [0.922, 3.744, 17.512], [1.482, 1.916, 23.556], [9.168, 1.911, 23.598], [1.004, 0.513, 17.327], [9.495, 7.164, 21.787], [3.924, 5.416, 23.594], [2.561, 9.296, 19.411], [1.591, 2.11, 14.954], [6.2, 2.623, 11.036], [3.578, 3.842, 13.937], [8.093, 1.697, 15.705], [6.29, 7.613, 14.722], [6.983, 1.664, 14.395], [5.915, 10.735, 14.628], [6.131, 3.118, 14.011], [10.541, 4.621, 15.006], [9.56, 9.981, 15.814], [8.055, 4.284, 16.056], [9.557, 6.023, 17.215], [4.283, 10.754, 15.184], [7.842, 1.203, 12.887], [1.929, 8.143, 12.654], [8.036, 8.223, 18.884], [0.622, 7.027, 14.876], [8.376, 5.548, 11.747]]}, "run_times": ["melt and quench of 2 cells with the learned potential PET-MAD, 64 runs (162 atoms): 2,371 to 5,927 s each on 4 vCPUs (AMD EPYC, Intel Xeon).", "r²SCAN relaxation, 126 runs (162 atoms): 121 to 983 s each on 16 vCPUs (AMD EPYC, Intel Xeon).", "HSE06 single point, 4 runs (162 atoms): 377 to 1,024 s each on 16 vCPUs (AMD EPYC, Intel Xeon).", "r²SCAN relaxation (162 atoms): 635 s on 16 vCPUs (AMD EPYC)."]}